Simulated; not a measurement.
{"material": "amorphous SiO₂/largely crystalline HfO₂ with an oxide layer of 50% Li and 50% Sc", "family": "dipole layers between amorphous silica and largely crystalline hafnia", "design": {"dopant": "Sc", "codopant": "Li", "share": 50}, "added_cations_1e14_per_cm2": {"Li": 3.63, "Sc": 3.63}, "method": "Learned potentials made this structure. NEP89 quenched the two films, and PET-MAD relaxed them, and then, with every mass set to 25 u, melted the middle of the stack at 5000 K, held it at 3200 K for 4.5 ps, cooled it to 1400 K in 9 ps and then to 100 K, and relaxed it. r²SCAN at 500 eV (PAW, Γ point, dipole correction) then relaxed it for up to 12 steps, towards 0.12 eV/Å. Atoms tagged 0 stayed where the potentials put them, and those tagged 2 moved as one body. The undoped stacks' and crystalline oxides' values were calculated beforehand in the DFT code, with the same PAW files. A threshold shift is the vacuum step of a blank, which is the same stack with a layer of HfO₂, less this stack's.", "check_against_measurements": "This method missed its check: for six elements, differences between mean shifts were 0.32 V off, where 0.25 was allowed and predicting no change gives 0.44. That supports a large change's direction, and not its size. The other quantities are unchecked. No measured shift was compared for Li. Measured with Sc alone, in other stacks: −0.05 V for a whole film of its oxide, with fixed charge taken out (Adachi et al., ECS Transactions 11(4), 157, 2007).", "limits": "There is no silicon channel, gate metal or fixed charge, and the layer was put at the interface by hand. The potentials have no explicit long-range electrostatics. PET-MAD's energies favour large dipoles more than r²SCAN's do, so it probably exaggerates differences between layers. The slab's free faces can set its gap. The melt's height is fixed by an assumed volume for each oxide, which the added thickness mostly repeats.", "note": "This is one small glass. Its step scatters from glass to glass by 0.6 to 1.2 V, depending on the layer, so only the mean of many is a prediction. A state's shares are as the DFT code divides it among the atoms, and another division would give other shares.", "zero_of_the_shifts": "The blank only adds HfO₂ to HfO₂, which should shift nothing, yet its vacuum step lies 0.26 ± 0.05 V from that of the stack with no layer, for an unknown cause. So the zero of these shifts is unsure by about that much, and those from the blank were mostly more negative than the measured ones.", "threshold_shift_of_all_cells_V": {"mean": -0.654, "standard_error": 0.082, "cells": 128, "mean_from_the_stack_with_no_layer": -0.389}, "r2SCAN": {"vacuum_step_hafnia_less_silica_eV": -0.389, "slab_gap_eV": 3.73, "highest_filled_state_shares": {"O": 0.95, "Si": 0.0, "Hf": 0.05, "Sc": 0.0, "Li": 0.0}, "lowest_empty_state_shares": {"O": 0.28, "Si": 0.03, "Hf": 0.0, "Sc": 0.68, "Li": 0.0}, "threshold_shift_V": -1.111, "largest_force_left_eV_per_angstrom": 0.058, "dopants": {"Li": {"effective_coordination_number": 3.03, "oxygen_bond_angstrom": 1.978, "share_of_its_oxygens_on_Si": 0.38, "share_of_its_oxygens_on_Hf": 0.62}, "Sc": {"effective_coordination_number": 4.22, "oxygen_bond_angstrom": 2.041, "share_of_its_oxygens_on_Si": 0.71, "share_of_its_oxygens_on_Hf": 0.36}}, "Si_O_Si_bridges": 42, "oxygens_on_one_Si": 12, "O_O_bonds": 0}, "structure_from_the_learned_potentials": {"cell_angstrom": [10.5, 10.5, 28.0], "elements": "O Si O O O O Si O O O Si O O O Si O O Si O Si O Si O O O Si O Si Si O Si Si O O O O Si O O O O O Si O O O O O Si Si Si Si O O O O O O O O Si O O Si Si Si O O Si O Si O O Hf O Hf Hf Hf Hf O Hf O Hf Hf O O Hf O Hf O Hf O Hf O O Hf O O O Hf O Hf O O O O O O O O O O Hf O O O O O O O O O O O Hf Hf Hf O Hf O O Hf O O O O Hf O Hf O Hf O O O Sc O O Li Sc Li Li Sc O O O O Sc O O Li", "tags": "0101000010011010010001010111010000100011110111101101010110111110100100111122112212211212121122221111122122211221212221111222122111121211122221211111111111111111", "positions_angstrom": [[2.121, 7.28, 5.161], [6.795, 8.39, 9.851], [10.264, 1.556, 7.896], [3.692, 5.462, 13.131], [2.691, 8.242, 7.65], [8.355, 8.876, 6.715], [4.831, 10.38, 6.044], [0.05, 10.174, 5.935], [6.119, 2.454, 12.801], [6.27, 8.581, 8.283], [0.687, 0.964, 6.672], [1.488, 7.405, 9.812], [1.509, 2.597, 9.762], [10.127, 7.461, 5.532], [1.208, 8.169, 11.22], [0.096, 8.623, 7.948], [5.405, 4.219, 6.311], [5.536, 5.745, 10.084], [1.073, 3.748, 7.501], [0.381, 2.865, 8.655], [3.674, 9.359, 5.466], [9.219, 3.058, 11.081], [3.021, 3.514, 5.638], [7.673, 7.877, 12.968], [0.8, 4.905, 5.177], [5.018, 6.014, 13.917], [9.49, 6.04, 13.334], [6.528, 3.928, 12.224], [0.868, 6.426, 5.744], [5.694, 4.342, 10.878], [1.425, 3.586, 5.925], [3.498, 0.993, 8.267], [4.831, 1.484, 5.57], [4.603, 10.494, 7.637], [5.873, 8.813, 11.165], [6.742, 6.724, 6.554], [9.913, 8.779, 6.485], [4.023, 2.496, 7.869], [3.362, 0.664, 9.832], [2.25, 4.64, 11.252], [6.385, 1.877, 17.034], [8.068, 4.041, 11.658], [6.857, 8.356, 6.797], [4.191, 6.422, 10.705], [2.173, 7.288, 12.168], [9.612, 3.451, 9.526], [6.851, 6.739, 10.171], [1.055, 6.288, 7.363], [3.04, 5.969, 11.751], [6.231, 8.652, 12.752], [1.317, 7.613, 8.253], [8.656, 7.161, 14.116], [0.813, 2.128, 5.522], [0.538, 0.001, 15.289], [2.126, 0.716, 7.415], [1.426, 9.854, 11.118], [2.385, 1.912, 11.976], [6.137, 9.443, 5.801], [8.766, 1.53, 11.324], [10.163, 8.14, 11.544], [2.732, 0.41, 11.302], [0.114, 3.326, 11.921], [5.262, 7.63, 13.633], [5.452, 5.758, 6.924], [9.612, 9.979, 14.788], [3.242, 7.932, 6.133], [4.287, 6.706, 6.317], [6.296, 10.12, 13.458], [4.372, 2.923, 6.326], [5.309, 5.519, 8.531], [1.598, 3.168, 11.283], [8.166, 9.173, 10.066], [7.842, 7.361, 18.92], [7.787, 5.962, 17.4], [2.62, 3.449, 20.818], [4.37, 4.863, 21.304], [4.465, 5.901, 17.457], [9.423, 3.318, 18.628], [4.37, 10.11, 21.317], [6.124, 5.975, 21.024], [6.108, 8.531, 18.731], [9.619, 3.445, 20.822], [0.87, 4.86, 21.304], [2.705, 8.454, 18.706], [2.866, 4.516, 17.162], [2.62, 0.723, 21.021], [9.711, 8.257, 18.766], [4.369, 8.736, 22.789], [0.893, 0.271, 17.245], [7.866, 3.488, 22.777], [4.397, 0.615, 17.278], [7.974, 6.258, 15.299], [9.621, 2.194, 22.406], [2.619, 8.697, 20.834], [4.366, 3.491, 22.775], [0.871, 10.109, 21.317], [6.07, 9.837, 17.127], [7.766, 9.896, 19.185], [7.861, 2.078, 19.026], [1.101, 5.826, 17.372], [2.769, 9.771, 17.15], [7.872, 4.861, 21.307], [0.869, 6.295, 22.835], [6.103, 7.201, 17.086], [4.37, 1.052, 22.834], [6.117, 3.451, 20.82], [6.117, 8.698, 20.834], [9.867, 1.646, 17.595], [4.419, 7.314, 18.974], [0.87, 1.051, 22.836], [0.873, 3.489, 22.775], [9.397, 10.408, 13.194], [2.62, 7.442, 22.413], [6.157, 4.59, 17.202], [7.875, 6.295, 22.838], [9.62, 0.718, 21.026], [6.122, 0.723, 21.024], [0.826, 4.314, 18.917], [0.795, 5.082, 15.543], [6.252, 5.115, 13.317], [0.923, 9.836, 19.135], [9.621, 5.973, 21.02], [9.618, 8.694, 20.833], [4.37, 6.296, 22.833], [6.172, 3.196, 18.674], [7.868, 10.108, 21.319], [6.12, 2.199, 22.405], [8.886, 4.184, 16.872], [2.783, 3.273, 18.696], [7.87, 4.66, 19.171], [2.191, 1.767, 17.593], [2.621, 2.199, 22.403], [4.398, 9.865, 19.17], [2.619, 5.975, 21.019], [9.731, 6.673, 17.386], [8.319, 0.331, 15.381], [7.962, 0.579, 17.526], [7.87, 1.05, 22.839], [9.622, 7.441, 22.413], [0.87, 8.736, 22.789], [6.122, 7.444, 22.415], [4.434, 4.601, 19.175], [7.865, 8.735, 22.791], [9.559, 9.581, 17.306], [4.741, 0.974, 13.539], [4.548, 5.744, 15.393], [9.456, 8.368, 14.824], [8.897, 6.673, 11.613], [9.474, 10.029, 11.234], [7.104, 3.298, 15.884], [5.962, 8.527, 15.736], [7.936, 1.354, 13.537], [1.012, 7.271, 18.994], [8.41, 3.01, 14.347], [4.234, 1.046, 15.348], [4.457, 2.081, 18.727], [9.488, 4.624, 14.86], [3.713, 10.291, 12.365], [2.698, 7.037, 17.116], [2.685, 4.891, 15.155]]}, "structure_after_r2SCAN": {"cell_angstrom": [10.5, 10.5, 28.0], "elements": "O Si O O O O Si O O O Si O O O Si O O Si O Si O Si O O O Si O Si Si O Si Si O O O O Si O O O O O Si O O O O O Si Si Si Si O O O O O O O O Si O O Si Si Si O O Si O Si O O Hf O Hf Hf Hf Hf O Hf O Hf Hf O O Hf O Hf O Hf O Hf O O Hf O O O Hf O Hf O O O O O O O O O O Hf O O O O O O O O O O O Hf Hf Hf O Hf O O Hf O O O O Hf O Hf O Hf O O O Sc O O Li Sc Li Li Sc O O O O Sc O O Li", "tags": "0101000010011010010001010111010000100011110111101101010110111110100100111122112212211212121122221111122122211221212221111222122111121211122221211111111111111111", "positions_angstrom": [[2.121, 7.28, 5.161], [6.889, 8.42, 9.823], [10.264, 1.556, 7.896], [3.891, 5.554, 13.152], [2.691, 8.242, 7.65], [8.355, 8.876, 6.715], [4.831, 10.38, 6.044], [0.05, 10.174, 5.935], [6.349, 2.555, 12.813], [6.27, 8.581, 8.283], [0.687, 0.964, 6.672], [1.528, 7.39, 9.802], [1.54, 2.613, 9.739], [10.127, 7.461, 5.532], [1.307, 8.169, 11.217], [0.096, 8.623, 7.948], [5.405, 4.219, 6.311], [5.621, 5.776, 10.069], [1.073, 3.748, 7.501], [0.381, 2.865, 8.655], [3.674, 9.359, 5.466], [9.327, 3.125, 11.067], [3.021, 3.514, 5.638], [7.915, 7.954, 12.922], [0.8, 4.905, 5.177], [5.25, 6.128, 13.88], [9.782, 6.137, 13.248], [6.694, 4.02, 12.197], [0.868, 6.426, 5.744], [5.815, 4.376, 10.862], [1.425, 3.586, 5.925], [3.498, 0.993, 8.267], [4.831, 1.484, 5.57], [4.603, 10.494, 7.637], [6.034, 8.862, 11.162], [6.742, 6.724, 6.554], [9.913, 8.779, 6.485], [4.023, 2.496, 7.869], [3.418, 0.682, 9.829], [2.444, 4.614, 11.277], [6.808, 2.034, 16.98], [8.218, 4.156, 11.618], [6.857, 8.356, 6.797], [4.298, 6.469, 10.715], [2.249, 7.263, 12.158], [9.649, 3.508, 9.499], [6.938, 6.766, 10.119], [1.055, 6.288, 7.363], [3.176, 5.981, 11.776], [6.469, 8.727, 12.73], [1.317, 7.613, 8.253], [8.973, 7.272, 14.041], [0.813, 2.128, 5.522], [0.906, 0.129, 15.192], [2.126, 0.716, 7.415], [1.598, 9.828, 11.138], [2.452, 1.909, 11.954], [6.137, 9.443, 5.801], [8.875, 1.6, 11.305], [10.251, 8.197, 11.491], [2.861, 0.415, 11.329], [0.23, 3.401, 11.879], [5.48, 7.737, 13.605], [5.452, 5.758, 6.924], [9.97, 10.1, 14.719], [3.242, 7.932, 6.133], [4.287, 6.706, 6.317], [6.567, 10.198, 13.418], [4.372, 2.923, 6.326], [5.309, 5.519, 8.531], [1.71, 3.179, 11.259], [8.264, 9.211, 9.976], [8.244, 7.513, 18.857], [8.187, 6.114, 17.35], [3.047, 3.609, 20.749], [4.797, 5.023, 21.235], [4.863, 6.048, 17.421], [9.845, 3.467, 18.564], [4.797, 10.27, 21.248], [6.551, 6.135, 20.954], [6.519, 8.685, 18.666], [10.046, 3.605, 20.753], [1.297, 5.02, 21.235], [3.107, 8.603, 18.642], [3.254, 4.659, 17.106], [3.047, 0.883, 20.952], [10.113, 8.411, 18.699], [4.796, 8.896, 22.72], [1.308, 0.411, 17.154], [8.293, 3.647, 22.707], [4.802, 0.766, 17.25], [8.34, 6.37, 15.244], [10.048, 2.354, 22.337], [3.046, 8.857, 20.765], [4.793, 3.651, 22.706], [1.298, 10.268, 21.248], [6.472, 9.994, 17.065], [8.199, 10.041, 19.111], [8.288, 2.232, 18.967], [1.498, 5.978, 17.311], [3.175, 9.912, 17.077], [8.299, 5.021, 21.238], [1.296, 6.455, 22.766], [6.496, 7.353, 17.02], [4.798, 1.212, 22.765], [6.544, 3.61, 20.751], [6.544, 8.858, 20.765], [10.296, 1.791, 17.535], [4.828, 7.476, 18.922], [1.298, 1.21, 22.766], [1.3, 3.649, 22.705], [9.692, 10.541, 13.134], [3.047, 7.602, 22.344], [6.564, 4.741, 17.146], [8.302, 6.454, 22.768], [10.047, 0.878, 20.957], [6.549, 0.883, 20.954], [1.237, 4.471, 18.855], [1.173, 5.228, 15.478], [6.468, 5.248, 13.242], [1.332, 9.988, 19.048], [10.048, 6.133, 20.95], [10.045, 8.854, 20.763], [4.797, 6.456, 22.764], [6.593, 3.35, 18.616], [8.296, 10.268, 21.25], [6.547, 2.358, 22.335], [9.288, 4.322, 16.804], [3.19, 3.421, 18.638], [8.298, 4.814, 19.101], [2.599, 1.906, 17.55], [3.048, 2.359, 22.334], [4.809, 10.031, 19.098], [3.046, 6.135, 20.95], [10.129, 6.831, 17.316], [8.692, 0.458, 15.336], [8.387, 0.738, 17.477], [8.297, 1.209, 22.77], [10.049, 7.601, 22.344], [1.297, 8.896, 22.72], [6.549, 7.604, 22.346], [4.843, 4.754, 19.109], [8.292, 8.895, 22.721], [9.976, 9.72, 17.218], [5.008, 1.044, 13.493], [4.886, 5.839, 15.37], [9.789, 8.489, 14.708], [9.045, 6.67, 11.567], [9.559, 10.067, 11.198], [7.472, 3.474, 15.853], [6.285, 8.69, 15.698], [8.214, 1.476, 13.553], [1.415, 7.416, 18.932], [8.723, 3.147, 14.287], [4.613, 1.19, 15.308], [4.873, 2.248, 18.661], [9.86, 4.745, 14.806], [3.918, 10.364, 12.352], [3.098, 7.183, 17.066], [3.052, 4.965, 15.154]]}, "run_times": ["melt and quench of 2 cells with the learned potential PET-MAD, 64 runs (160 atoms): 2,253 to 5,041 s each on 4 vCPUs (AMD EPYC, Intel Xeon).", "r²SCAN relaxation, 128 runs (160 atoms): 98 to 742 s each on 16 vCPUs (AMD EPYC, Intel Xeon).", "HSE06 single point, 4 runs (160 atoms): 437 to 565 s each on 16 vCPUs (AMD EPYC)."]}